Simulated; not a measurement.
{"what": "Modifying a surface, as before an etch: added N, on bare Ir(111)", "coverage": "4 N atoms in the cell, which is 5.2 per nm², or 1/3 for each (1×1) cell of the unreconstructed face", "series": "The coverage changes, through 1, 3, 4, 6, 9 and 12 in the cell.", "method": "Plane-wave PAW DFT in our DFT code, with a smooth cutoff centred on 570 eV, a shifted 4×4 mesh, a dipole correction, and Gaussian smearing of 0.2 eV, extrapolated to zero. Slabs and gases were relaxed in r²SCAN+rVV10. RPBE and rev-vdW-DF2 are single points on the r²SCAN+rVV10 structures and lattice, and of those only rev-vdW-DF2 has dispersion. The cell keeps the untreated lattice, so a modified layer can be strained. Energies have no zero-point, thermal or spin–orbit terms, and none is a barrier. Each slab's energy had a search for lower electronic states, spin-polarised ones included. Each gas is the lowest of a few shapes, in each functional's own lowest spin, which needn't be the measured ground state.", "starting_surface": "Ir₆₀, over 76.4 Å². The slab was cut from the bulk crystal, with 5 atomic layers. The lowest 2 are held at the bulk's places.", "search": "Basin hopping with short anneals, on the learned potentials PET-MAD-XS and PET-MAD-S (1.6), which have no spin, tried 8,235 structures, with the added atoms on the surface, in its bonds and beneath it. The lowest structures with other added elements were also tried here, first on a learned potential. The surface's own atoms could move, but none was added or lost. A structure didn't count if a molecule had come off, if two like added atoms had bonded, if one lay among the held atoms, or if it stood over 6 Å above the starting top. DFT calculated 16 of them and relaxed 5, with PET-MAD-S choosing the optimiser's steps. DFT ranked them without spin, apart from the few that had a search for lower states. The lowest in this cell needn't be the real surface's form, nor one that it can reach.", "known_errors": "This kind's check against measurements passed for structures, and missed for energies and levels. In r²SCAN+rVV10, 25 bond lengths of adatoms on metals, Si and Ge were off by a mean 1.3% (0.03 Å), and the commonest site was right in all 30 layers, though for I on Ni(100) the lowest structure was a rebuilt one, and not the measured overlayer. It overbound H, O, Cl and I on metals by a mean 12% of the bond to the free atom (0.41 eV in 14 cases, against a mark of 8%), and by 28% in the four with a halogen. On those 14, rev-vdW-DF2 erred by 12% and RPBE by 5%. They take the lowest calculated coverage, which can be below the measured one. In r²SCAN+rVV10, eight changes of a work function, ionisation energy or electron affinity were off by a mean 38% (0.51 eV, against a mark of 25%), and 11 of 12 measured signs were right. The largest error was 87% (2.6 eV), for O on diamond, where the search found a rebuilt layer that the real surface needn't have. Against nine measured enthalpies of reactions among main-group gases, the bare electronic energies were off by a mean 2% (0.16 eV) in r²SCAN+rVV10, 8% in RPBE, 5% in rev-vdW-DF2 and 2% in HSE06. Against four of tungsten's fluorides, which also lack spin–orbit coupling, r²SCAN+rVV10 overbound by a mean 7% (0.9 eV). Removal energies haven't been checked against measurements, and aren't etch rates. They can jump by several eV between coverages, with how well the hole heals. Of about 1,600 whose remaining atoms another calculation also reached, a fifth were over 10% lower with the rest in its lowest known form. RPBE's removal energies can be far below the others'. In one test each on Si, TiN and HfO₂, relaxing the slabs in RPBE at its own volume raised them by 1, 5 and 19% (up to 0.65 eV), which closed under a fifth of that difference. A second search, twice as hard and from another seed, ended over 0.05 eV a cell above or below the first in 3 of 78 plain overlayers, and in 33 of 76 rebuilt layers. Those 33 differed by a median 3% of the mean reaction energy (0.04 eV), and four by over 10%. On the same structures and one k-point, VASP differed from our DFT code by a mean 0.7% in both 173 reaction energies (0.01 eV) and 100 removal energies (0.03 eV).", "lowest_structure_in_r²SCAN+rVV10": "The added atoms lie on the surface, and break none of its back bonds.", "reaction_energies_eV (negative is downhill)": [{"reaction": "1/2 N₂(g) → N(surface)", "mean_from_the_starting_surface": {"r²SCAN+rVV10": -0.2, "RPBE": 0.3, "rev-vdW-DF2": -0.11}, "methods_on_its_sign": "they disagree, though the two with dispersion agree", "mean_from_3_to_4_in_the_cell": {"r²SCAN+rVV10": -0.04, "RPBE": 0.42, "rev-vdW-DF2": 0.03}}, {"reaction": "N(g) → N(surface)", "mean_from_the_starting_surface": {"r²SCAN+rVV10": -4.99, "RPBE": -4.76, "rev-vdW-DF2": -5.27}, "methods_on_its_sign": "they agree"}, {"reaction": "NH₃(g) → N(surface) + 3/2 H₂(g)", "mean_from_the_starting_surface": {"r²SCAN+rVV10": 0.8, "RPBE": 1.1, "rev-vdW-DF2": 0.73}, "methods_on_its_sign": "they agree"}], "taking_off_an_atom": {"about": "The energy to take one atom of the surface into the gas, alone or with ligands from within 5 Å. PET-MAD-S ranked up to 12 unlike atoms that have enough within that reach, mostly with only their own and the nearest others, and DFT relaxed what the easiest of those left behind. That had no further search, so each value is an upper bound on its reaction's energy in this cell. A lone atom was taken from a modified site. Bonds and moves are net changes, since a like atom can drop into the hole. Only these products were tried.", "from_this_surface": [{"leaves_as": "Ir(g)", "its_unpaired_electrons_in_r²SCAN+rVV10": 3, "energy_eV": {"r²SCAN+rVV10": 8.94, "RPBE": 7.57, "rev-vdW-DF2": 8.94}, "methods_on_the_sign": "they agree", "bonds_cut": {"Ir–Ir": 9, "Ir–N": 1}, "atoms_tried": 3, "largest_move_of_the_rest_Å": 0.32}], "from_the_starting_surface": [{"leaves_as": "Ir(g)", "its_unpaired_electrons_in_r²SCAN+rVV10": 3, "energy_eV": {"r²SCAN+rVV10": 9.39, "RPBE": 8.04, "rev-vdW-DF2": 9.35}, "methods_on_the_sign": "they agree", "bonds_cut": {"Ir–Ir": 9}, "atoms_tried": 1, "largest_move_of_the_rest_Å": 0.05}]}, "the_modified_layer": {"about": "All in r²SCAN+rVV10, as means over each group. For the surface's own atoms, two numbers are the values before and after the modification. Bonds are judged by distance. A back bond joins two of the starting surface's atoms, other than H and terminal groups, and counts as broken once it's 25% longer or another atom has gone into it. ICOHP (more negative for a stronger covalent bond, and not a bond energy) and the bond order ICOBI come from our DFT code's own, still provisional projection, and compare only between bonds of the same elements. Bader's charges are left out where their basins are in doubt. Löwdin's depend on the projection, and show only trends.", "added_atoms": [{"atoms": "2 N, bonded to 3 Ir, in an hcp hollow", "height_over_those_Å": 1.1, "Bader_charge_e": -0.76, "Löwdin_charge_e": -0.59, "N–Ir": {"length_Å": 1.942, "ICOHP_eV": -5.1, "ICOBI": 0.72}}, {"atoms": "2 N, bonded to 3 Ir, in an fcc hollow", "height_over_those_Å": 1.21, "Bader_charge_e": -0.73, "Löwdin_charge_e": -0.6, "N–Ir": {"length_Å": 1.96, "ICOHP_eV": -4.88, "ICOBI": 0.71}}], "lowest_and_highest_added_atom_over_the_starting_top_Å": [1.15, 1.31], "mean_distance_to_the_nearest_like_added_atom_Å": {"N": 4.16}, "the_surface's_atoms": [{"atoms": "12 Ir, bonded to 1 N of the added atoms", "rise_Å": 0.07, "Bader_charge_e": [-0.07, 0.22], "change_of_Löwdin_charge_e": 0.21, "back_bonds_an_atom": {"before": 9.0, "kept": 9.0}, "kept_back_bonds": {"to": "Ir", "length_Å": [2.699, 2.724], "ICOHP_eV": [-1.53, -1.33], "ICOBI": [0.277, 0.238]}}], "broken_back_bonds_in_the_cell": 0}, "levels_eV": {"work_function_before_and_after": {"r²SCAN+rVV10": [5.65, 6.04], "RPBE": [5.36, 5.72], "rev-vdW-DF2": [5.77, 6.11]}, "its_change": {"r²SCAN+rVV10": 0.39, "RPBE": 0.36, "rev-vdW-DF2": 0.34}}, "other_structures": {"others_that_r²SCAN+rVV10_relaxed_to_within_0.01_to_0.2_eV_a_cell": 2, "some_with_other_sites_or_bonds (which needn't be the next lowest)": [{"r²SCAN+rVV10_energy_above_this_one_eV_a_cell": 0.01, "added_atoms": "4 N bonded to 3 Ir, in an hcp hollow. Broken bonds of the surface's own: 0."}, {"r²SCAN+rVV10_energy_above_this_one_eV_a_cell": 0.85, "added_atoms": "4 N bonded to 3 Ir. Broken bonds of the surface's own: 24. New ones: 24."}]}, "structure": {"about": "Relaxed in r²SCAN+rVV10, in Cartesian Å, and without its 36 deepest atoms.", "cell": [[9.391, 0.0, 0.0], [-4.695, 8.133, 0.0], [0.0, 0.0, 28.0]], "added": ["N 2.37 6.81 12.10", "N 0.02 2.75 12.10", "N -1.59 8.09 11.95", "N 5.45 4.02 11.95"], "others": ["Ir -0.75 1.42 10.90", "Ir 1.60 5.48 10.90", "Ir -0.75 4.09 10.89", "Ir 6.30 0.02 10.89", "Ir 1.57 2.75 10.89", "Ir 3.91 6.82 10.89", "Ir -3.19 8.09 10.85", "Ir 3.85 4.03 10.85", "Ir -0.79 6.70 10.85", "Ir 6.26 2.64 10.85", "Ir 6.25 5.41 10.84", "Ir 3.90 1.34 10.84", "Ir 0.79 1.35 8.63", "Ir 3.14 5.41 8.63", "Ir 7.81 2.71 8.63", "Ir 0.77 6.78 8.63", "Ir 5.48 6.76 8.63", "Ir -1.58 5.42 8.63", "Ir 5.46 1.35 8.63", "Ir 3.14 2.69 8.63", "Ir 0.78 4.07 8.60", "Ir 7.83 0.00 8.60", "Ir -1.57 8.13 8.56", "Ir 5.48 4.06 8.56"]}, "run_times": ["r²SCAN+rVV10 relaxation of the starting surface in our DFT code, with other functionals' single points (60 atoms): 1,848 s on 16 vCPUs (AMD EPYC).", "r²SCAN+rVV10 relaxations of a gas in our DFT code, with other functionals' single points, 5 runs (1 to 4 atoms): 29 to 1,211 s each on 8 vCPUs (AMD EPYC, Intel Xeon).", "relaxations with the treatment undone, on the learned potential PET-MAD-S (1.6): 39 s on 32 vCPUs (AMD EPYC 9755).", "r²SCAN+rVV10 relaxations of the surfaces that products leave behind, in our DFT code, with other functionals' single points, 2 runs (59 to 63 atoms): 1,480 to 1,747 s each on 32 vCPUs (Intel Xeon).", "basin hopping on the learned potentials PET-MAD-XS and PET-MAD-S (1.6), 2 runs (64 atoms): 640 to 678 s each on 16 vCPUs (AMD EPYC, Intel Xeon).", "r²SCAN+rVV10 relaxations of a coverage's candidates in our DFT code, with other functionals' single points (64 atoms): 2,639 s on 32 vCPUs (AMD EPYC).", "relaxations with a learned potential, and not DFT (64 atoms): 1 s on one shared H100."]}